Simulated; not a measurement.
{"formula": "HfRhAu", "space_group": "I4mm", "property": "relaxed structure and formation energy", "method": {"name": "r²SCAN", "program": "our DFT code", "known_error": "On alloys and other crystals with few anions or none in our tests, it missed measured formation enthalpies by 0.05 eV per atom and volumes by 1.5% on average. Its competing phases and elements may have used any of our builds. Put on one zero, their energies agreed within 0.13 meV per atom in nine of ten, but about one magnetic run in fifty ended in another state."}, "notes": ["A learned potential took the relaxation's first steps, and DFT finished it. No distortion of lower symmetry was looked for, except any that an order of spins or orbitals brings, so the crystal may be unstable against one.", "The values with spin–orbit coupling rest on a further run, with no atom moved. All the others leave it out. In our tests on six compounds, our DFT code and VASP differed by 0.01 eV per atom on average in the coupling's effect on the formation energy.", "The hull is built from a list of measured and predicted phases of these elements, in the same method. Most of those were relaxed by a learned potential and then loosely by DFT, which in a few left the potential's cell as it was.", "In our tests the cohesive energies of 22 transition metals missed by 0.4 eV per atom on average, and a compound carries its elements' errors in proportion.", "The states at the Fermi level are averaged over about 0.1 eV.", "The formation energy is relative to hcp Hf, fcc Rh and fcc Au.", "Our list of phases has no other structure of this formula, so none was compared."], "structure": {"cell": {"a": 3.405, "c": 8.925}, "sites": [["Hf", "2a", 0, 0, 0], ["Rh", "2a", 0, 0, 0.3557], ["Au", "2a", 0, 0, 0.675]], "relaxed_in": "r²SCAN", "before_relaxation": {"source": "a calculated one from the Open Quantum Materials Database", "space_group": "I4mm", "cell": {"a": 3.436, "c": 8.925}, "sites": [["Hf", "2a", 0, 0, 0], ["Rh", "2a", 0, 0, 0.3564], ["Au", "2a", 0, 0, 0.674]]}}, "values": {"formation_energy_eV_per_atom": -0.744, "energy_above_hull_meV_per_atom": 37, "cohesive_energy_eV_per_atom": 5.82, "band_gap_eV": 0.0, "states_at_fermi_level_per_eV_per_atom": 0.67, "unenhanced_sommerfeld_coefficient_mJ_per_K2_per_mol_of_atoms": 1.58, "density_g_per_cm3": 15.35, "volume_Å3_per_atom": 17.25, "magnetic_order": "none", "formation_energy_with_spin_orbit_eV_per_atom": -0.762, "band_gap_with_spin_orbit_eV": 0.0, "states_at_fermi_level_with_spin_orbit_per_eV_per_atom": 0.65, "dimensions_of_bonding": 3, "is_polar": true, "nearest_neighbours_Å": {"Hf–Rh": 2.73, "Rh–Au": 2.85}, "neighbours": {"Hf": "5 Rh (4 at 2.73 and 1 at 3.17 Å), 5 Au (4 at 2.87 and 1 at 2.90 Å) and 4 Hf at 3.41 Å", "Rh": "5 Hf (4 at 2.73 and 1 at 3.17 Å) and 5 Au (1 at 2.85 and 4 at 2.90 Å)", "Au": "5 Rh (1 at 2.85 and 4 at 2.90 Å), 5 Hf (4 at 2.87 and 1 at 2.90 Å) and 4 Au at 3.41 Å"}, "shortest_distances_of_other_pairs_Å": {"Rh–Rh": 3.41}, "lowest_mixture_of_other_formulas": [{"formula": "Hf2RhAu3", "space_group": "P4mm", "share_of_atoms": 0.6, "formation_energy_eV_per_atom": -0.715, "structure_is_from": "OQMD"}, {"formula": "Hf3Rh5", "space_group": "Pbam", "share_of_atoms": 0.267, "formation_energy_eV_per_atom": -0.945, "structure_is_from": "the Materials Project"}, {"formula": "HfRh2Au", "space_group": "P4/mmm", "share_of_atoms": 0.133, "formation_energy_eV_per_atom": -0.753, "structure_is_from": "Alexandria"}], "energy_above_that_mixture_meV_per_atom": 37}, "notes_on_the_results": {"notes": ["No lower state came from starting with parallel or opposed spins."]}, "run_times": {"relaxation_and_ground_state": ["The learned potential PET-MAD, first guess at the structure, which DFT may not use (3 atoms): 9 s on 4 vCPUs (AMD EPYC).", "Our DFT code, r²SCAN single point, 8 runs: from 8 s (3 atoms, 600 k-points, light settings) to 40 s (6 atoms, 300 k-points, spin-polarised, light settings) on 4 vCPUs (Intel Xeon), summing to 2.5 min.", "Our DFT code, r²SCAN relaxation (3 atoms, 864 k-points, 5 steps): 16 s on 4 vCPUs (Intel Xeon).", "Our DFT code, r²SCAN relaxation (3 atoms, 4,000 k-points, 5 steps): 14 s on 16 vCPUs (Intel Xeon).", "Our DFT code, r²SCAN single point with band energies (3 atoms, 864 k-points, bands at 348 k-points): 25 s on 4 vCPUs (Intel Xeon).", "Our DFT code, r²SCAN single point with density of states (3 atoms, 3,087 k-points): 27 s on 4 vCPUs (Intel Xeon).", "Our DFT code, r²SCAN+SOC single point with density of states (3 atoms, 3,087 k-points): 17 s on 16 vCPUs (Intel Xeon).", "Together these used 23 vCPU-minutes."]}}